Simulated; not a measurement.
{"formula": "MgSnP2", "space_group": "I-42d", "property": "Pockels effect", "method": {"name": "r²SCAN perturbation theory for χ⁽²⁾, the Raman tensors, the Born charges and the vibrations at Γ, in a clamped cell at 0 K and at low optical frequency", "program": "The DFT code, with our own scripts for combining those by Veithen, Gonze and Ghosez's formula", "known_error": "In our tests on ten bulk crystals with gaps over 1.5 eV in r²SCAN, a main entry was typically 16% from the measured one and 0.6 to 1.3 times it, but three or four times off against films of AlN and GaN, and other entries were rougher."}, "notes": ["r is in Voigt's notation, with x, y and z along a, b and c. Symmetry gives the entries that aren't listed, and all change sign in the inverted crystal.", "Each largest value is over all polarisations of the light and directions of the field. The field's sense, which isn't given, is the one that makes r positive, and its parts' signs follow that.", "A field E changes the refractive index n by −n³rE/2.", "The values leave out spin–orbit coupling.", "The remaining notes are on the crystal's structure and ground state.", "The gap in r²SCAN is typically 20 to 30% too narrow, by our tests."], "caution": "Some of these results are doubtful; see the notes after them.", "values": {"largest_r_pm_per_V": 3.27, "largest_n3r_pm_per_V": 76.3, "largest_n3r_over_the_permittivity_along_the_field_pm_per_V": 7.18, "of_the_largest_r": {"light_polarised": "at θ = 56° from z and φ = 45° from x", "field": "at θ = 53° from z and φ = 45° from x", "electrons_part_pm_per_V": 3.94, "ions_part_pm_per_V": -0.67, "clamped_permittivity_along_the_field": 10.7, "vibrations_that_give_most": [{"frequency_cm-1": 331, "part_pm_per_V": -0.45, "kinetic_energy": "72% on P, 15% on Mg and 13% on Sn"}, {"frequency_cm-1": 325, "part_pm_per_V": -0.32, "kinetic_energy": "76% on P, 14% on Sn and 11% on Mg"}, {"frequency_cm-1": 344, "part_pm_per_V": -0.22, "kinetic_energy": "56% on P and 40% on Mg"}]}, "r_pm_per_V": {"r63": -2.9, "r41": -2.8}, "electrons_parts_pm_per_V": {"r63": -3.56, "r41": -3.34}, "ions_parts_pm_per_V": {"r63": 0.65, "r41": 0.54}, "refractive_indices_for_light_polarised": {"across c": 2.826, "along c": 2.917}}, "structure": {"cell": {"a": 5.901, "c": 11.494}, "sites": [["Mg", "4a", 0, 0, 0], ["Sn", "4b", 0, 0, 0.5], ["P", "8d", 0.2538, 0.25, 0.125]], "relaxed_in": "r²SCAN", "starting_structure": "a calculated one from the Materials Project"}, "ground_state": {"method": "r²SCAN", "program": "dft", "energy_above_hull_meV_per_atom": 0, "magnetic_order": "none"}, "notes_on_the_results": {"notes": ["The electrons' response keeps r²SCAN's own gap, which is about 1.8 eV on its k-mesh, though a mesh can miss the band edges. The cell is clamped, as above its acoustic resonances, so the part that a piezoelectric strain adds is left out.", "The product n³r is largest for about the same light and field as r.", "The ratio of n³r to the clamped permittivity along the field is largest for about the same light and field as r.", "The k-points, the basis and the real-space grids leave an error of up to about 22% of the largest entry of χ⁽²⁾ or of the Raman tensors. That is the program's own bound, whose part from the k-points was 2 to 25 times the true error in our tests."]}, "run_times": {"this_property": ["r²SCAN DFPT Raman tensors and χ⁽²⁾ with their ground state, 2 runs (8 atoms, 6×6×6 k-mesh for the field's response in a reduced basis): 6.7 min (4×4×4 k-mesh) and 7.1 min (6×6×6 k-mesh) on 16 vCPUs (AMD EPYC).", "r²SCAN DFPT Γ-point phonons, permittivity and Born charges with their ground state (8 atoms, 75 k-points, 672-point k-mesh for the field's response in a reduced basis): 2.1 min on 16 vCPUs (AMD EPYC).", "Together these used 4.3 vCPU-hours."]}}